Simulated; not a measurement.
{"formula": "HgSO4", "space_group": "Pmn2_1", "property": "phonon spectrum", "method": {"name": "harmonic phonons by finite displacements in r²SCAN", "program": "The DFT code for the forces and phonopy 4.13 for the interpolation, with our own scripts for the force constants and sums", "known_error": "In our tests of r²SCAN on insulators without moments, the highest optical frequency at Γ, without any longitudinal shift, was typically 1.3% from the measured one (91 crystals) and the entropy at 298 K 1.2% (62), with nine in ten within about 6 and 4%, but one soft polar mode was 30% too low."}, "notes": ["The force constants are from frozen waves at 8 distinct wavevectors, on a superlattice that is at least 9 Å across.", "The LO–TO splitting is from Born charges and ε∞ found by perturbation theory with r²SCAN.", "The optical frequencies at Γ are without the shift of the longitudinal modes.", "The sums over the modes are given whether or not the crystal survives to each temperature, and leave out anharmonicity and thermal expansion.", "An instability between the calculated wavevectors could be missed, as could a weak one to a uniform strain.", "The Debye temperature is that of a Debye spectrum with the same mean frequency, and can lie far from the usual one, which rests on the sound waves.", "The dispersion's lines are in the reciprocal axes of the conventional cell, and run from Γ up to the wave that doubles the primitive cell. A point with * is interpolated, which is least sure for the lowest branches, and can make a real mode imaginary. At ζ = 0 the longitudinal modes have their shift for that direction. On a superlattice under 10 Å across, a low mode with * can be off by half or more, as one was in our test of HfVGe. Here the interpolation may well make the lowest modes too soft.", "Wavevectors q are in the reciprocal axes of the conventional cell.", "The values leave out spin–orbit coupling.", "The remaining notes are on the crystal's structure and ground state.", "The gap in r²SCAN is typically 20 to 30% too narrow, by our tests."], "caution": "Some of these results are doubtful; see the notes after them.", "structure": {"cell": {"a": 6.627, "b": 4.797, "c": 4.849}, "sites": [["Hg", "2a", 0, 0.1758, 0], ["S", "2a", 0, 0.6768, 0.4889], ["O", "2a", 0, 0.3734, 0.4345], ["O", "2a", 0, 0.7145, 0.7909], ["O", "4b", 0.1775, 0.8139, 0.3566]], "relaxed_in": "r²SCAN", "starting_structure": "a measured one from the Crystallography Open Database"}, "values": {"has_imaginary_modes": false, "highest_frequency_cm-1": 1188, "optical_frequencies_at_gamma_cm-1": [41, 44, 55, 92, 95, 97, 106, 121, 140, 150, 152, 235, 238, 268, 293, 399, 404, 490, 492, 566, 569, 571, 578, 646, 648, 974, 979, 998, 1044, 1047, 1075, 1086, 1129], "highest_longitudinal_frequency_at_gamma_cm-1": 1188, "frequencies_at_zone_boundary_cm-1": {"q = (1/2, 0, 0)": [30, 30, 35, 35, 86, 86, 106, 106, 124, 124, 141, 141, 146, 146, 235, 235, 256, 256, 398, 398, 495, 495, 568, 568, 580, 580, 650, 650, 978, 978, 1043, 1043, 1080, 1080, 1126, 1126], "q = (1/2, 1/2, 1/2)": [35, 35, 47, 47, 82, 82, 97, 97, 112, 112, 132, 132, 167, 167, 215, 215, 245, 245, 403, 403, 500, 500, 569, 569, 576, 576, 654, 654, 974, 974, 1031, 1031, 1103, 1103, 1112, 1112], "q = (0, 1/2, 1/2)": [38, 38, 39, 39, 52, 52, 82, 82, 114, 114, 136, 136, 163, 163, 216, 216, 281, 281, 407, 407, 498, 498, 570, 570, 573, 573, 651, 651, 973, 973, 1021, 1021, 1101, 1101, 1120, 1120], "q = (0, 1/2, 0)": [38, 41, 50, 59, 61, 81, 87, 99, 99, 101, 128, 136, 160, 163, 218, 218, 267, 299, 402, 406, 492, 495, 568, 574, 574, 577, 650, 654, 974, 974, 1006, 1036, 1068, 1077, 1100, 1185], "q = (0, 0, 1/2)": [40, 40, 50, 50, 82, 82, 101, 101, 107, 107, 127, 127, 150, 150, 211, 211, 278, 278, 405, 405, 496, 496, 572, 572, 573, 573, 653, 653, 975, 975, 1021, 1021, 1068, 1068, 1148, 1148], "q = (1/2, 0, 1/2)": [47, 47, 66, 66, 85, 85, 100, 100, 114, 114, 118, 118, 154, 154, 170, 170, 270, 270, 403, 403, 500, 500, 568, 568, 576, 576, 654, 654, 976, 976, 1014, 1014, 1071, 1071, 1147, 1147], "q = (1/2, 1/2, 0)": [49, 49, 60, 60, 77, 77, 99, 99, 120, 120, 131, 131, 146, 146, 169, 169, 281, 281, 402, 402, 496, 496, 570, 570, 578, 578, 654, 654, 975, 975, 1008, 1008, 1086, 1086, 1140, 1140]}, "dispersion_cm-1": {"(ζ, 0, 0)": {"ζ = 0": [0, 0, 0, 41, 43, 55, 92, 97, 106, 121, 134, 140, 151, 152, 235, 238, 268, 313, 399, 406, 490, 492, 569, 571, 575, 578, 646, 648, 974, 979, 1044, 1047, 1075, 1086, 1122, 1129], "ζ = 1/4*": [18, 19, 39, 42, 60, 79, 96, 102, 113, 116, 136, 143, 148, 149, 236, 236, 256, 293, 398, 402, 493, 493, 568, 570, 577, 579, 648, 649, 975, 979, 1042, 1046, 1076, 1084, 1124, 1127], "ζ = 1/2": [30, 30, 35, 35, 86, 86, 106, 106, 124, 124, 141, 141, 146, 146, 235, 235, 256, 256, 398, 398, 495, 495, 568, 568, 580, 580, 650, 650, 978, 978, 1043, 1043, 1080, 1080, 1126, 1126]}, "(0, ζ, 0)": {"ζ = 0": [0, 0, 0, 41, 43, 56, 95, 97, 106, 121, 131, 151, 152, 158, 235, 256, 268, 293, 399, 404, 490, 492, 566, 569, 578, 579, 646, 658, 974, 979, 998, 1044, 1047, 1075, 1116, 1188], "ζ = 1/4*": [26, 29, 43, 53, 60, 66, 88, 96, 98, 128, 135, 142, 146, 156, 225, 239, 267, 297, 400, 405, 492, 493, 568, 570, 577, 577, 648, 656, 974, 977, 1002, 1042, 1054, 1078, 1109, 1187], "ζ = 1/2": [38, 41, 50, 59, 61, 81, 87, 99, 99, 101, 128, 136, 160, 163, 218, 218, 267, 299, 402, 406, 492, 495, 568, 574, 574, 577, 650, 654, 974, 974, 1006, 1036, 1068, 1077, 1100, 1185]}, "(0, 0, ζ)": {"ζ = 0": [0, 0, 0, 43, 43, 55, 92, 95, 106, 119, 140, 145, 151, 152, 238, 252, 268, 293, 399, 404, 490, 492, 566, 571, 574, 578, 648, 658, 974, 980, 998, 1046, 1047, 1086, 1129, 1158], "ζ = 1/4*": [24, 31, 43, 44, 61, 69, 93, 101, 106, 116, 140, 140, 145, 147, 223, 234, 270, 288, 402, 405, 493, 494, 568, 571, 573, 576, 649, 657, 974, 978, 1004, 1039, 1052, 1083, 1134, 1157], "ζ = 1/2": [40, 40, 50, 50, 82, 82, 101, 101, 107, 107, 127, 127, 150, 150, 211, 211, 278, 278, 405, 405, 496, 496, 572, 572, 573, 573, 653, 653, 975, 975, 1021, 1021, 1068, 1068, 1148, 1148]}}, "density_of_states": {"bin_width_cm-1": 100, "percent_of_modes": [20, 20, 9, 0, 11, 11, 6, 0, 0, 6, 11, 6]}, "mean_frequency_cm-1": 447, "mean_frequency_by_element_cm-1": {"Hg": 74, "S": 657, "O": 488}, "debye_temperature_of_the_mean_frequency_K": 858, "widest_gap_cm-1": 315, "branch_groups": [{"branches": 18, "range_cm-1": [0, 313], "kinetic_energy_percent": {"O": 56, "Hg": 33, "S": 11}}, {"branches": 2, "range_cm-1": [398, 407], "kinetic_energy_percent": {"O": 99}}, {"branches": 2, "range_cm-1": [490, 500], "kinetic_energy_percent": {"O": 99}}, {"branches": 4, "range_cm-1": [565, 581], "kinetic_energy_percent": {"O": 76, "S": 24}}, {"branches": 2, "range_cm-1": [645, 658], "kinetic_energy_percent": {"O": 78, "S": 22}}, {"branches": 2, "range_cm-1": [973, 980], "kinetic_energy_percent": {"O": 99}}, {"branches": 6, "range_cm-1": [998, 1188], "kinetic_energy_percent": {"O": 57, "S": 43}}], "zero_point_energy_meV_per_atom": 83.2, "vibrational_free_energy_meV_per_atom": {"50 K": 82, "100 K": 79, "200 K": 65, "298 K": 44, "600 K": -52, "1000 K": -231}, "vibrational_entropy_J_per_K_mol_atoms": {"50 K": 3.9, "100 K": 9.2, "200 K": 17.2, "298 K": 23.4, "600 K": 37.0, "1000 K": 48.7}, "isochoric_heat_capacity_J_per_K_mol_atoms": {"50 K": 5.7, "100 K": 9.6, "200 K": 13.9, "298 K": 17.0, "600 K": 21.7, "1000 K": 23.6}, "isochoric_specific_heat_at_298_K_J_per_g_K": 0.343, "mean_on_site_force_constant_N_per_m": {"Hg": 108, "S": 1132, "O": 339}, "rms_displacement_along_one_axis_at_298_K_Å": null, "rms_displacement_along_one_axis_at_0_K_Å": null, "rms_displacement_by_axis_at_298_K_Å": null}, "measured": ["Measured: heat capacity 102.2 J/(mol K) (298.15 K).", "Measured: heat capacity 102.3 J/(mol K) (298 K).", "Measured: standard entropy 145 J/(mol K) (298 K).", "Measured: standard entropy 140 J/(mol K) (298 K)."], "ground_state": {"method": "r²SCAN", "program": "dft", "energy_above_hull_meV_per_atom": 0, "magnetic_order": "none"}, "notes_on_the_results": {"notes": ["No mode is imaginary at the wavevectors that were calculated. Between them the interpolation dips to 12i cm⁻¹ in a few modes, which is probably its own error. Calculated directly at q = (1/4, 0, 1/8), where it gave 11i, the lowest mode is 23 cm⁻¹.", "The zone's boundary is listed only where a wave doubles the cell. The softest mode there has 87% of its kinetic energy on Hg. Hg moves furthest.", "The displacements are unsettled and may be far off, and the sums at 50 to 200 K are less sure than the rest, since they rest on the longest waves, which the interpolation makes too soft."]}, "run_times": {"this_property": ["r²SCAN single point, 2 runs (12 atoms, 192 k-points): 24 to 27 s each on 4 vCPUs (AMD EPYC).", "r²SCAN single point, 109 runs: from 8 s (12 atoms, 192 k-points) to 69 s (96 atoms, 24 k-points) on 16 vCPUs (AMD EPYC), summing to 41 min.", "r²SCAN DFPT permittivity and Born charges with their ground state (12 atoms, 96 k-points, further k-points of its own for the field's response): 88 s on 4 vCPUs (Intel Xeon 6975P-C).", "phonopy, phonon spectrum and thermal properties from given force constants (12 atoms): 3 s on 4 vCPUs (AMD EPYC).", "phonopy, phonon density of states from given force constants (12 atoms): 2 s on 4 vCPUs (AMD EPYC).", "phonopy, phonon dispersion from given force constants (12 atoms): 2 s on 4 vCPUs (AMD EPYC).", "Together these used 11 vCPU-hours."]}}